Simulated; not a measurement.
{"formula": "VSbF2", "space_group": "C2/m", "property": "magnetocrystalline anisotropy and orbital moments", "method": {"name": "r²SCAN with spin–orbit coupling, by second variation with a local stand-in for r²SCAN's exchange–correlation kernel in the spins' response", "program": "dft", "known_error": "On 20 ferromagnetic metals in our tests, given their measured structures and orders, it had the measured easy direction for 15 and the anisotropy constant within a factor of two for 10, but another order can reverse its sign."}, "notes": ["These values belong to the calculated collinear order, which may well not be the real one, and another order would have others.", "The finest k-mesh has 2,304 points, with 90 empty bands and a smearing of 0.1 eV.", "In the calculated order, spins are opposed in all of the V–V pairs at 3.15 Å and in none at 3.23 Å. The real crystal's pattern can be another.", "The remaining notes are on the crystal's structure and ground state.", "r²SCAN+U+rVV10 can choose the wrong magnetic order, or give one to a crystal that really has none.", "With a U, an order of the d orbitals can distort a crystal far more than it really does."], "caution": "The crystal's structure or ground state is in some doubt; see the notes after the results.", "structure": {"cell": {"a": 5.41, "b": 3.229, "c": 8.44, "beta": 91.14}, "sites": [["V", "2a", 0, 0, 0], ["Sb", "2c", 0, 0, 0.5], ["F", "4i", 0.3419, 0, 0.1158]], "relaxed_in": "r²SCAN+U+rVV10 (U = 1 eV on V)", "starting_structure": "a calculated one from the Alexandria database"}, "values": {"anisotropy_constant_MJ_per_m3": null}, "ground_state": {"method": "r²SCAN+U+rVV10", "program": "dft", "energy_above_hull_meV_per_atom": 294, "magnetic_order": "antiferromagnetic"}, "notes_on_the_results": {"notes": ["None of the figures below is given as a value, since it is an oxide or a halide that comes out as a metal, which is often false and then spoils the anisotropy.", "Spin–orbit coupling is added to the collinear state by second variation. In r²SCAN the spin moments within atomic spheres are V ±2.23 μB. This calculation leaves out the U, so its moments and gap differ from the ground state's.", "The easiest direction comes out as c. Spins along b cost 0.049 meV per magnetic atom more, and along [1 0 0.02], the hardest, 0.082. The barrier between the first two is K = 0.107 MJ/m³, to within about 0.003 from the k-points and their smearing.", "Orbital moments within atomic spheres, in second variation, with the spins along c and then along b, and positive where parallel to the atom's spin: V −0.027 and −0.024 μB.", "The remaining notes are on the crystal's structure and ground state.", "The crystal's relaxation began in space group R-3m with 4 atoms in the primitive cell, and didn't keep that symmetry.", "The crystal comes out as a metal with its U, which suits insulators: a U favours moments, and an order of charges or orbitals that would open a gap can be missed."]}, "run_times": {"this_property": ["r²SCAN single point with force-theorem magnetic anisotropy, 2 runs (8 atoms, 288 k-points, spin-polarised): 28 s and 3.0 min (2,304-point k-mesh for the non-self-consistent bands) on 16 vCPUs (AMD EPYC).", "pymatgen, Ewald sums of magnetic dipoles: 2 s on 4 vCPUs (AMD EPYC).", "Together these used 56 vCPU-minutes."]}}